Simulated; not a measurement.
{"formula": "La2SbS", "space_group": "P-3m1", "property": "electric field gradients and quadrupole couplings", "method": {"name": "r²SCAN+rVV10", "program": "dft", "known_error": "In our tests on 74 crystals, 83 quadrupole couplings of various elements lay typically 10% from the measured ones, and within 25% four times in five, though small ones can be far off."}, "notes": ["The gradients are for atoms at rest. Vzz is the tensor's principal value of largest size. A coupling is the size of eQVzz/h, for the isotope's tabulated quadrupole moment Q (Stone, IAEA, INDC(NDS)-0833, 2021). A site's number counts its element's sites in the structure's order.", "Spin–orbit coupling is left out, which can move the gradients at and beside Sb. In our tests it moved some heavy elements' by next to nothing, and Bi's in Bi₂Se₃ by over half."], "caution": "Some of these results are doubtful; see the notes after them.", "structure": {"cell": {"a": 4.393, "c": 21.37}, "sites": [["La", "2c", 0, 0, 0.2749], ["La", "2d", "1/3", "2/3", 0.0919], ["La", "2d", "1/3", "2/3", 0.5728], ["Sb", "1a", 0, 0, 0], ["Sb", "2d", "1/3", "2/3", 0.8152], ["S", "1b", 0, 0, 0.5], ["S", "2d", "1/3", "2/3", 0.3513]], "relaxed_in": "r²SCAN+rVV10", "starting_structure": "a calculated one from the Alexandria database"}, "values": {"sites": {"La1": {"Vzz_1e21_V_per_m2": 1.85, "asymmetry": 0.0, "isotope": "139La", "quadrupole_coupling_size_MHz": 9.23, "highest_NQR_line_MHz": 1.98}, "La2": {"Vzz_1e21_V_per_m2": -0.53, "asymmetry": 0.0, "isotope": "139La", "quadrupole_coupling_size_MHz": 2.63, "highest_NQR_line_MHz": 0.564}, "La3": {"Vzz_1e21_V_per_m2": 4.38, "asymmetry": 0.0, "isotope": "139La", "quadrupole_coupling_size_MHz": 21.8, "highest_NQR_line_MHz": 4.67}, "Sb1": {"Vzz_1e21_V_per_m2": 1.51, "asymmetry": 0.0, "Vzz_axis": "along c", "isotope": "121Sb", "quadrupole_coupling_size_MHz": 19.9, "highest_NQR_line_MHz": 5.97}, "Sb2": {"Vzz_1e21_V_per_m2": 1.13, "asymmetry": 0.0, "Vzz_axis": "along c", "isotope": "121Sb", "quadrupole_coupling_size_MHz": 14.9, "highest_NQR_line_MHz": 4.47}, "S1": {"Vzz_1e21_V_per_m2": -0.64, "asymmetry": 0.0, "isotope": "33S", "quadrupole_coupling_size_MHz": 1.08, "highest_NQR_line_MHz": 0.541}, "S2": {"Vzz_1e21_V_per_m2": -1.09, "asymmetry": 0.0, "isotope": "33S", "quadrupole_coupling_size_MHz": 1.83, "highest_NQR_line_MHz": 0.913}}}, "ground_state": {"method": "r²SCAN+rVV10", "program": "dft", "energy_above_hull_meV_per_atom": 45, "magnetic_order": "none"}, "notes_on_the_results": {"notes": ["At Sb1, a coarser mesh of k-points changes the gradient by 7%.", "At Sb2, a coarser mesh of k-points changes the gradient by 13%.", "By Löwdin's projections, Sb1's p orbital along the axis of Vzz holds 1.28 electrons, and the two across it 1.29 each on average; Sb2's p orbital along the axis of Vzz holds 1.29 electrons, and the two across it 1.29 each on average. These counts move charge from anions to cations, so they compare only between sites with like neighbours, and to about 0.03 electron. In our tests an imbalance of under 0.2 electron followed the gradient poorly.", "At La1, La2, La3, S1 and S2, a coarser mesh of k-points may change the gradient by up to a quarter, or by 0.04 × 10²¹ V/m² where it is small.", "The remaining notes are on the crystal's structure and ground state.", "Another structure of this formula, one from Alexandria in space group R-3m, lies 6 meV per atom below the crystal."]}, "run_times": {"this_property": ["r²SCAN+rVV10 single point with electric field gradients, 2 runs (12 atoms): 11 s (576 k-points) and 16 s (288 k-points) on 16 vCPUs.", "r²SCAN+rVV10 single point (12 atoms, 288 k-points): 16 s on 16 vCPUs (Intel Xeon).", "Together these used 11 vCPU-minutes."]}}